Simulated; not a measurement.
{"formula": "La2Co2SiC", "space_group": "Immm", "property": "magnetic ground state among collinear orders", "method": {"name": "r²SCAN", "program": "dft", "known_error": "On metals of V to Ni other than oxides and halides in our tests, it told rightly whether a magnet has a net moment or is an antiferromagnet in 82 of 96, made strong magnets' net moments 14% too large on average, and gave moments to 13 of 22 that have no magnetic order. Its competing phases and elements may have used any of our builds. Put on one zero, their energies agreed within 0.13 meV per atom in nine of ten, but about one magnetic run in fifty ended in another state."}, "notes": ["The moments are spins alone, and a site's is that within a sphere whose radius is about 0.4 of its atom's shortest bond.", "r²SCAN puts the magnetic metals Cr, Fe and Co too low in energy beside many of their compounds, so one that has been made can seem unstable, most of all where that element is among its competing phases.", "Plain r²SCAN's moments in the antiferromagnetic metals that we tested were about right where the measured ones are large, but 1 to 2 μB too high where those are about 2 μB or less. Plain r²SCAN also gives moments, small or large, to many metals that have no magnetic order."], "caution": "Some of these results are doubtful; see the notes after them.", "values": {"magnetic_order": "antiferromagnetic", "kind_of_order_is_decided_in_this_method": true, "net_moment_μB_per_formula_unit": 0.0, "site_moments_μB": {"Co": [0.66, -0.66]}, "list_of_orders": [{"order": "the ground state's order (spins opposed in none of the Co–Co pairs at 2.44 Å, all at 3.53 Å, all at 4.02 Å and half at 5.02 Å)", "energy_meV_per_magnetic_atom": -7.7}, {"order": "spins opposed in none of the Co–Co pairs at 2.44 Å, none at 3.53 Å, none at 4.02 Å and all at 5.02 Å (0.5 μB on Co)", "energy_meV_per_magnetic_atom": -3.8}, {"order": "spins opposed in all of the Co–Co pairs at 2.44 Å, none at 3.53 Å, all at 4.02 Å and half at 5.02 Å (0.5 μB on Co)", "energy_meV_per_magnetic_atom": -2.1}, {"order": "parallel spins (0.4 μB on Co)", "energy_meV_per_magnetic_atom": 0}]}, "structure": {"cell": {"a": 4.019, "b": 5.975, "c": 9.189}, "sites": [["La", "4i", 0, 0, 0.3102], ["Co", "4g", 0, 0.2035, 0], ["Si", "2b", 0, 0.5, 0.5], ["C", "2d", 0.5, 0, 0.5]], "relaxed_in": "r²SCAN", "starting_structure": "a guess, made by putting other elements into another crystal's structure, and relaxing or resizing it with learned potentials"}, "ground_state": {"method": "r²SCAN", "program": "dft", "energy_above_hull_meV_per_atom": 6}, "notes_on_the_results": {"notes": ["By their coarse meshes of k-points, the list's energies can be several meV off.", "Spins are parallel out to 2.43 Å, and opposed in all of the Co–Co pairs at 3.54 Å and in all at 4.02 Å. The spins form (110) layers 1.4 to 2.0 Å apart, two up and two down.", "This is the lowest state found from 11 collinear starts. The list's distances and energies, per Co, are from rougher runs with fewer k-points, on the structure relaxed from parallel spins. With the two compared states relaxed and with the full k-points, this state lies 9.0 meV per Co below parallel spins. The list leaves out further states, from +2.6 up."]}}